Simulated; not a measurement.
{"formula": "LuIr2", "space_group": "Fd-3m", "property": "relaxed structure and ground state", "method": {"name": "LAK", "program": "VASP 6.6.1", "in_general": "The crystal is relaxed with density functional theory in VASP, a plane-wave PAW code, using LAK, a meta-GGA functional, with spin. DFT starts from a learned potential's guess (PET-MAD or PET-OMat) where that lies near the starting structure, and from the starting structure too where the guess goes far. A few collinear magnetic orders are tried wherever a moment survives, and the relaxation keeps the starting symmetry unless such an order lowers it. All this is at 0 K, for perfectly ordered crystals, without zero-point energy, spin–orbit coupling, a Hubbard U or long-range dispersion forces. VASP gives the energies, forces and stresses, and our own optimiser moves the atoms and the cell, with the stress corrected for the finite cutoff."}, "values": {"volume_Å3_per_atom": 17.75, "density_g_per_cm3": 17.45, "formation_energy_eV_per_atom": -0.882, "band_gap_eV": 0.0, "magnetic_order": "none"}, "structure": {"origin_choice": 2, "cell": {"a": 7.524}, "sites": [["Lu", "8a", 0.125, 0.125, 0.125], ["Ir", "16d", 0.5, 0.5, 0.5]], "relaxed_in": "LAK", "starting_structure": "a measured one from the Crystallography Open Database", "before_relaxation": {"space_group": "Fd-3m", "origin_choice": 2, "cell": {"a": 7.453}, "sites": [["Lu", "8a", 0.125, 0.125, 0.125], ["Ir", "16d", 0.5, 0.5, 0.5]]}}, "measured": ["Measured at an unlisted temperature: a = 7.453 Å (Takano et al., Solid State Communications 61, 611, 1987; COD 1522985). The relaxed volume is 2.9% larger."], "notes_on_the_results": {"notes": ["Relaxed LuIr₂: space group Fd-3m, 6 atoms in the primitive cell, 17.75 Å³ per atom, 17.45 g/cm³", "Neighbours: Lu has 12 Ir at 3.12 Å and 4 Lu at 3.26 Å. Ir has 6 Ir at 2.66 Å and 6 Lu at 3.12 Å [icosahedron].", "Formation energy: −0.882 eV per atom, from hcp Lu (space group P6_3/mmc, ferromagnetic in LAK, unlike the real metal) and fcc Ir (space group Fm-3m).", "Magnetism: no moments. No lower state came from starting with parallel spins.", "Band gap (LAK): none, so it is a metal. The density of states at the Fermi level, averaged over about 0.1 eV, is 0.58 per eV per atom."]}, "run_times": {"this_calculation": ["VASP, LAK single point, 4 runs (6 atoms): from 93 s (6×6×6 k-mesh, light settings) to 3.3 min (4×4×4 k-mesh, spin-polarised, light settings) on 4 vCPUs (AMD EPYC), summing to 10 min.", "The learned potential PET-OMat, finite-difference Hessian to precondition DFT's relaxation (6 atoms): 11 s on 4 vCPUs (Intel Xeon).", "VASP, LAK relaxation (6 atoms, 6×6×6 k-mesh, 3 steps): 7.9 min on 4 vCPUs (AMD EPYC).", "VASP, LAK single point with band energies (6 atoms, 432 k-points, bands at 45 k-points): 7.4 min on 4 vCPUs (AMD EPYC).", "Together these used 1.7 vCPU-hours."]}}